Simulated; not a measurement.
{"formula": "Hf2Ni9As", "space_group": "P4/mmm", "property": "relaxed structure and formation energy", "method": {"name": "r²SCAN", "program": "dft", "known_error": "On alloys and other crystals with few anions or none in our tests, it missed measured formation enthalpies by 0.05 eV per atom and volumes by 1.5% on average. Its competing phases and elements may have used any of our builds. Put on one zero, their energies agreed within 0.13 meV per atom in nine of ten, but about one magnetic run in fifty ended in another state."}, "notes": ["A learned potential took the relaxation's first steps, and DFT finished it. No distortion of lower symmetry was looked for, except any that an order of spins or orbitals brings, so the crystal may be unstable against one.", "The values with spin–orbit coupling rest on a further run, with no atom moved. All the others leave it out.", "The hull is built from a list of measured and predicted phases of these elements, in the same method. Most of those were relaxed by a learned potential and then loosely by DFT, which in a few left the potential's cell as it was.", "In our tests the cohesive energies of 22 transition metals missed by 0.4 eV per atom on average, and a compound carries its elements' errors in proportion.", "The states at the Fermi level are averaged over about 0.1 eV.", "A label such as Ni1 counts that element's sites, in the structure's order.", "The formation energy is relative to hcp Hf, ferromagnetic fcc Ni and black As (not its usual form).", "Our list of phases has no other structure of this formula, so none was compared."], "values": {"formation_energy_eV_per_atom": -0.353, "energy_above_hull_meV_per_atom": 51, "cohesive_energy_eV_per_atom": 5.14, "band_gap_eV": 0.0, "states_at_fermi_level_per_eV_per_atom": 0.32, "unenhanced_sommerfeld_coefficient_mJ_per_K2_per_mol_of_atoms": 0.75, "density_g_per_cm3": 10.96, "volume_Å3_per_atom": 12.12, "magnetic_order": "none", "formation_energy_with_spin_orbit_eV_per_atom": -0.357, "band_gap_with_spin_orbit_eV": 0.0, "states_at_fermi_level_with_spin_orbit_per_eV_per_atom": 0.32, "dimensions_of_bonding": 3, "is_polar": false, "nearest_neighbours_Å": {"Ni–As": 2.5, "Ni–Ni": 2.5, "Hf–Ni": 2.59}, "neighbours": {"Hf": "12 Ni (4 at 2.59, 4 at 2.60 and 4 at 2.62 Å) [cuboctahedron]", "Ni1": "8 Ni at 2.50 Å and 4 As at 2.59 Å", "Ni2": "8 Ni (4 at 2.59 and 4 at 2.62 Å) and 4 Hf at 2.60 Å [cuboctahedron]", "Ni3": "4 Hf at 2.59 Å and 8 Ni (4 at 2.61 and 4 at 2.62 Å) [cuboctahedron]", "Ni4": "8 Ni (2 at 2.50, 4 at 2.59 and 2 at 2.61 Å), 2 As at 2.50 Å and 2 Hf at 2.62 Å", "As": "12 Ni (8 at 2.50 and 4 at 2.59 Å) [AsNi₁₂ cuboctahedron]"}, "shortest_distances_of_other_pairs_Å": {"Hf–Hf": 3.66}, "lowest_mixture_of_other_formulas": [{"formula": "HfNi3", "space_group": "P6_3/mmc", "share_of_atoms": 0.417, "formation_energy_eV_per_atom": -0.501}, {"formula": "Hf3Ni7As4", "space_group": "C2/m", "share_of_atoms": 0.292, "formation_energy_eV_per_atom": -0.669, "structure_is_by_analogy": true}, {"formula": "Ni", "share_of_atoms": 0.292}], "energy_above_that_mixture_meV_per_atom": 51}, "structure": {"cell": {"a": 3.657, "c": 10.879}, "sites": [["Hf", "2g", 0, 0, 0.3297], ["Ni", "1c", 0.5, 0.5, 0], ["Ni", "2e", 0, 0.5, 0.5], ["Ni", "2h", 0.5, 0.5, 0.3276], ["Ni", "4i", 0, 0.5, 0.1569], ["As", "1a", 0, 0, 0]], "relaxed_in": "r²SCAN", "before_relaxation": {"source": "a calculated one from the Alexandria database", "space_group": "P4/mmm", "cell": {"a": 3.69, "c": 11.006}, "sites": [["Hf", "2g", 0, 0, 0.33], ["Ni", "1c", 0.5, 0.5, 0], ["Ni", "2e", 0, 0.5, 0.5], ["Ni", "2h", 0.5, 0.5, 0.328], ["Ni", "4i", 0, 0.5, 0.1578], ["As", "1a", 0, 0, 0]]}}, "notes_on_the_results": {"notes": ["Through its 4 As, Ni1 shares edges with 12 Ni, and corners with 20 Ni (Ni–As–Ni 121 to 180°). Through its 2 As, Ni4 shares edges with 3 Ni, and corners with 16 Ni (Ni–As–Ni 62 to 180°). That count leaves out Hf.", "The relaxed crystal is itself among the listed phases, one from Alexandria.", "No lower state came from starting with parallel or opposed spins."]}, "run_times": {"relaxation_and_ground_state": ["The learned potential PET-OMat, first guess at the structure, which DFT may not use (12 atoms): 9 s on 4 vCPUs (AMD EPYC).", "r²SCAN single point, 10 runs (12 atoms): from 13 s (256 k-points, light settings) to 35 s (256 k-points, spin-polarised, light settings) on 4 vCPUs (AMD EPYC), summing to 4.2 min.", "r²SCAN single point (24 atoms, 128 k-points, spin-polarised, light settings): 18 s on 16 vCPUs (AMD EPYC).", "r²SCAN relaxation (12 atoms, 256 k-points, 5 steps): 9 s on 16 vCPUs (AMD EPYC).", "r²SCAN single point with band energies (12 atoms, 324 k-points, bands at 156 k-points): 12 s on 16 vCPUs (AMD EPYC).", "r²SCAN single point with density of states (12 atoms, 128 k-points, 1,024-point k-mesh for the density of states): 20 s on 4 vCPUs (AMD EPYC).", "r²SCAN+SOC single point with density of states (12 atoms, 128 k-points, 1,024-point k-mesh for the density of states): 29 s on 16 vCPUs (AMD EPYC).", "Together these used 37 vCPU-minutes."]}}